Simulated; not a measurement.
{"formula": "Cs3NaIrO4", "space_group": "C2/c", "property": "band gap", "method": {"name": "HSE06, without phonons or spin–orbit coupling", "program": "dft", "known_error": "In our one test on a magnet of a 4d or 5d metal HSE06's gap was about 2 eV wider than the measured one, and in 44 magnetic insulators of 3d metals it missed by 0.7 eV on average."}, "notes": ["Spin–orbit coupling, which is left out, may change this gap.", "Coordinates of k are in the reciprocal axes of the conventional cell.", "The remaining notes are on the crystal's structure and ground state.", "The magnetic orders were compared without spin–orbit coupling, which is strong on Ir, and can change which is lowest.", "r²SCAN can choose the wrong magnetic order, or give one to a crystal that really has none."], "structure": {"cell": {"a": 10.879, "b": 11.039, "c": 6.859, "beta": 96.5}, "sites": [["Cs", "4e", 0, 0.0979, 0.25], ["Cs", "8f", 0.1631, 0.4207, 0.4354], ["Na", "4e", 0, 0.7729, 0.25], ["Ir", "4c", 0.25, 0.25, 0], ["O", "8f", 0.0935, 0.3262, 0.0178], ["O", "8f", 0.1656, 0.1141, 0.8733]], "relaxed_in": "r²SCAN", "starting_structure": "a guess, made by putting other elements into another crystal's structure, and relaxing or resizing it with learned potentials"}, "values": {"band_gap_eV": 2.43, "gap_type": "indirect", "valence_top_at": "zone-boundary point k = (0.5, 0.5, 0)", "conduction_bottom_at": "zone-boundary point k = (0.5, 0.5, −0.5)", "least_direct_gap_eV": 2.47, "least_direct_gap_at": "zone-boundary point k = (0.5, 0.5, −0.5)", "band_gap_with_spin_orbit_eV": null}, "ground_state": {"method": "r²SCAN", "program": "dft", "energy_above_hull_meV_per_atom": 0, "band_gap_eV": 1.13, "band_gap_with_spin_orbit_eV": 1.04, "magnetic_order": "antiferromagnetic"}, "notes_on_the_results": {"notes": ["HSE06 with spin–orbit coupling isn't set up here for magnets. The change that the coupling makes in r²SCAN would leave a gap of 2.33 eV, but what it does to this partly filled shell there needn't hold in HSE06."]}, "run_times": {"this_property": ["HSE06 single point with band energies (18 atoms, 3×3×3 k-mesh, bands at 6 k-points, spin-polarised): 75 s on 16 vCPUs (Intel Xeon)."]}}